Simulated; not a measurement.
{"formula": "La2Ti2SiO9", "space_group": "C2/m", "property": "point defect", "of": {"defect": "P on Si's site"}, "method": {"name": "HSE06 supercell at one k-point, with the atoms held where r²SCAN left them after a search in PBEsol, and corrected for its size", "program": "VASP 6.6.1, with our DFT code for the band gap and the permittivities, and pydefect 0.10.1 for the correction"}, "notes": ["Charges from +1 to −1 were calculated, in a supercell of 84 atoms whose images lie 9.6 Å apart. There, at one mean-value k-point, away from Γ, VASP relaxed eleven defect structures with PBEsol, and then, with r²SCAN, the best at each charge that the defect held. A relaxation stops, often at its first step in the second functional, once it is predicted to gain under 4 meV more in the first or 8 meV in the second, and that gain is counted. One that runs out of steps may have up to 50 meV left. The size correction (after Kumagai and Oba) uses a static permittivity of 26 to 40 by axis.", "Only the nearest neighbours are listed, so longer bonds may be left out.", "In such a compound of Ti, HSE06's gap may be too wide as well as too narrow, and the levels' depths err with it.", "The remaining notes are on the crystal's structure and ground state.", "In a wide-gap oxide of Ti, V, Nb, Ta, Mo or W, the gap in r²SCAN is typically 0 to 15% below the measured edge of absorption, by our tests."], "caution": "Some of these results are doubtful; see the notes after them.", "structure": {"cell": {"a": 17.025, "b": 5.744, "c": 7.66, "beta": 111.09}, "sites": [["La", "4i", 0.1057, 0, 0.6947], ["La", "4i", 0.2114, 0, 0.3042], ["Ti", "4g", 0, 0.2412, 0], ["Ti", "4i", 0.4187, 0, 0.5523], ["Si", "4i", 0.3382, 0, 0.0208], ["O", "4h", 0, 0.2783, 0.5], ["O", "4i", 0.0242, 0, 0.1779], ["O", "4i", 0.2451, 0, 0.8695], ["O", "4i", 0.3463, 0, 0.2368], ["O", "4i", 0.4726, 0, 0.814], ["O", "8j", 0.1169, 0.2576, 0.0126], ["O", "8j", 0.1605, 0.2604, 0.4819]], "relaxed_in": "r²SCAN", "starting_structure": "a measured one from the Crystallography Open Database"}, "values": {"host_band_gap_eV": 4.25, "stable_charges": null, "transition_levels": [{"charges": "+1/0", "above_valence_band_eV": null, "below_conduction_band_eV": null}]}, "ground_state": {"method": "r²SCAN", "program": "our DFT code", "energy_above_hull_meV_per_atom": 0, "magnetic_order": "none"}, "notes_on_the_results": {"notes": ["VASP then ran HSE06 on two of the defect's structures and on the perfect cell, with the atoms held. Those are the states that were stable in r²SCAN or might become so, and the hybrid hasn't tested any other charge. The valence-band top is the perfect cell's highest level, moved by r²SCAN's step from its k-point to the true top, and the gap of 4.3 eV is HSE06's by our DFT code.", "The study in r²SCAN has these doubts. An electron traps itself beside it by 0.72 eV, and in the perfect crystal by 0.62 eV, so the defect hardly binds it, and the energy and levels at a charge of 0 aren't counted. The hybrid ran only on its structures, so a level beside a charge of 0 isn't settled here either.", "As the Fermi level rises through the gap, the defect's charge seems to go from +1 to 0. (+1/0) isn't settled, and came out 3.71 eV above the valence-band top and 0.55 eV below the conduction-band bottom. No negative state was found to be stable in the gap (but no starting structure put a second electron into the first one's distortion).", "Counting from the valence-band top, the study from r²SCAN's energies, in the same gap, has (+1/0) at 3.53 eV. That study's energy at a charge of 0 isn't plain r²SCAN's, whose self-interaction tends to spread a carrier. The trapped electron's energy is taken from its orbital, as calculated in the same structure without that carrier. Not all of that study's levels are settled.", "At a charge of +1, it has 4 O at 1.51 to 1.56 Å, where Si had 4 O at 1.59 to 1.65 Å. At a charge of 0, with one unpaired electron and 87% of the atoms' spin on two Ti, it has 4 O at 1.51 to 1.56 Å, where Si had 4 O at 1.59 to 1.65 Å.", "With self-interaction taken out, the study in r²SCAN traps an electron 0.72 eV from the conduction-band bottom, at a charge of 0. Methods can differ by half an eV or more on such a carrier, even on one structure."], "on_the_method": {"known_error": "Twenty donors' levels were 0.13 eV from measured ones on average, but the eight deeper than 0.1 eV were 0.3 off and the worst 1.2."}}, "run_times": {"this_property": ["Our DFT code, r²SCAN single point (28 atoms, 36 k-points): 7 s on 16 vCPUs (AMD EPYC).", "Our DFT code, HSE06 single point with band energies (28 atoms, 16 k-points, bands at 2 k-points): 2.2 min on 16 vCPUs (AMD EPYC).", "Our DFT code, r²SCAN single point with band energies (28 atoms, 60 k-points, bands at 4 k-points): 20 s on 4 vCPUs (AMD EPYC 9R45).", "Our DFT code, r²SCAN DFPT Γ-point phonons, permittivity and Born charges with their ground state (28 atoms, 36 k-points, further k-points of its own for the field's response): 93 s on 16 vCPUs (AMD EPYC).", "pydefect, finite-size charge corrections, 15 runs: 2 to 3 s each on 4 vCPUs, summing to 36 s.", "Its runs, timed or not, include those on the perfect crystal, and the semilocal search for the defect's structures."]}}